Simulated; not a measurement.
{"material": "amorphous SiO₂/largely crystalline HfO₂ with an oxide layer of 75% Na and 25% Ga", "family": "dipole layers between amorphous silica and largely crystalline hafnia", "design": {"dopant": "Ga", "codopant": "Na", "share": 75}, "added_cations_1e14_per_cm2": {"Ga": 1.81, "Na": 5.44}, "method": "Learned potentials made this structure. NEP89 quenched the two films, and PET-MAD relaxed them, and then, with every mass set to 25 u, melted the middle of the stack at 5000 K, held it at 3200 K for 4.5 ps, cooled it to 1400 K in 9 ps and then to 100 K, and relaxed it. r²SCAN at 500 eV (PAW, Γ point, dipole correction) then relaxed it for up to 12 steps, towards 0.12 eV/Å. Atoms tagged 0 stayed where the potentials put them, and those tagged 2 moved as one body. The undoped stacks' and crystalline oxides' values were calculated beforehand in the DFT code, with the same PAW files. A threshold shift is the vacuum step of a blank, which is the same stack with a layer of HfO₂, less this stack's.", "check_against_measurements": "This method missed its check: for six elements, differences between mean shifts were 0.32 V off, where 0.25 was allowed and predicting no change gives 0.44. That supports a large change's direction, and not its size. The other quantities are unchecked. No measured shift was compared for Ga. No measured shift was compared for Na.", "limits": "There is no silicon channel, gate metal or fixed charge, and the layer was put at the interface by hand. The potentials have no explicit long-range electrostatics. PET-MAD's energies favour large dipoles more than r²SCAN's do, so it probably exaggerates differences between layers. The slab's free faces can set its gap. The melt's height is fixed by an assumed volume for each oxide, which the added thickness mostly repeats.", "note": "This is one small glass. Its step scatters from glass to glass by 0.6 to 1.2 V, depending on the layer, so only the mean of many is a prediction. A state's shares are as the DFT code divides it among the atoms, and another division would give other shares.", "zero_of_the_shifts": "The blank only adds HfO₂ to HfO₂, which should shift nothing, yet its vacuum step lies 0.26 ± 0.05 V from that of the stack with no layer, for an unknown cause. So the zero of these shifts is unsure by about that much, and those from the blank were mostly more negative than the measured ones.", "threshold_shift_of_all_cells_V": {"mean": -1.174, "standard_error": 0.081, "cells": 125, "mean_from_the_stack_with_no_layer": -0.91}, "r2SCAN": {"vacuum_step_hafnia_less_silica_eV": 0.649, "slab_gap_eV": 3.051, "highest_filled_state_shares": {"O": 0.94, "Si": 0.0, "Hf": 0.04, "Na": 0.01, "Ga": 0.0}, "lowest_empty_state_shares": {"O": 0.62, "Si": 0.11, "Hf": 0.03, "Na": 0.1, "Ga": 0.14}, "threshold_shift_V": -2.015, "largest_force_left_eV_per_angstrom": 0.114, "dopants": {"Ga": {"effective_coordination_number": 3.89, "oxygen_bond_angstrom": 1.857, "share_of_its_oxygens_on_Si": 0.57, "share_of_its_oxygens_on_Hf": 0.43}, "Na": {"effective_coordination_number": 4.28, "oxygen_bond_angstrom": 2.397, "share_of_its_oxygens_on_Si": 0.67, "share_of_its_oxygens_on_Hf": 0.46}}, "Si_O_Si_bridges": 42, "oxygens_on_one_Si": 12, "O_O_bonds": 0}, "structure_from_the_learned_potentials": {"cell_angstrom": [10.5, 10.5, 28.0], "elements": "O O O O O Si Si O Si Si Si Si O O O O O O Si O O O Si O Si Si O Si Si O O O O O O Si O O O O Si O O O O Si Si Si O O O Si Si Si O O O O O O O Si O O O Si O O Si Si O O Hf O O O Hf Hf O O O O Hf O O Hf O O Hf O Hf O O O Hf O O O O O Hf Hf O O O O O O O Hf O O O O O O O Hf Hf Hf Hf O O O O O Hf O O Hf Hf O O Hf Hf O O Hf Hf O Hf Hf O O Na O Na Na Ga O O Na O O O Na Ga Na", "tags": "00011101110100101100001110110011101000110001010010101100001001111000111112211211212111211122221112222112222221121112112221112222221211211211122111111111111111", "positions_angstrom": [[0.65, 7.372, 8.528], [7.923, 1.244, 8.756], [8.606, 9.774, 5.743], [1.922, 2.818, 13.16], [3.069, 0.041, 10.747], [7.927, 6.805, 9.891], [7.054, 9.508, 6.186], [6.752, 7.077, 10.99], [8.107, 2.818, 9.129], [5.138, 7.131, 11.025], [3.577, 5.791, 7.118], [5.322, 9.133, 15.485], [9.646, 9.429, 8.051], [1.666, 3.479, 5.191], [8.974, 8.042, 10.07], [0.365, 2.667, 7.289], [0.205, 4.48, 11.96], [2.28, 6.695, 10.936], [6.63, 6.561, 6.921], [2.725, 1.775, 6.813], [2.504, 6.864, 6.519], [7.392, 6.573, 8.366], [1.714, 2.161, 14.692], [0.673, 1.11, 11.349], [6.875, 2.884, 11.872], [6.426, 0.661, 8.494], [5.428, 0.503, 9.746], [9.304, 4.268, 11.189], [10.016, 9.482, 6.483], [9.395, 3.806, 5.419], [9.415, 3.118, 10.038], [8.83, 5.576, 10.386], [4.665, 8.438, 10.17], [0.58, 0.2, 6.3], [6.833, 3.101, 10.169], [1.262, 1.297, 7.303], [8.175, 3.65, 7.732], [7.003, 2.709, 5.492], [5.428, 3.13, 12.463], [4.649, 5.739, 10.334], [0.353, 3.848, 6.143], [1.536, 0.612, 8.731], [5.041, 6.431, 7.21], [5.256, 10.048, 12.153], [3.737, 4.37, 6.372], [2.717, 6.907, 12.522], [5.783, 1.675, 5.802], [3.136, 2.977, 5.807], [8.159, 3.872, 12.274], [4.432, 2.27, 5.074], [0.286, 2.587, 15.267], [7.929, 3.869, 6.145], [3.049, 5.51, 10.129], [1.459, 0.242, 10.34], [6.676, 9.743, 7.759], [6.801, 7.912, 6.016], [5.627, 1.62, 7.436], [6.175, 0.134, 5.36], [6.671, 8.152, 15.376], [0.434, 5.36, 6.759], [0.163, 8.031, 6.066], [10.279, 8.536, 9.226], [0.733, 9.238, 10.308], [7.468, 1.427, 12.294], [5.229, 9.207, 17.134], [0.928, 6.899, 6.972], [2.892, 5.455, 8.55], [7.207, 5.324, 6.034], [4.583, 9.975, 10.711], [1.756, 4.156, 12.307], [2.59, 4.107, 10.86], [2.431, 5.404, 13.155], [1.613, 5.36, 18.871], [1.612, 0.193, 20.913], [10.356, 8.298, 22.923], [5.104, 6.704, 17.353], [6.898, 7.787, 17.667], [3.359, 1.61, 21.396], [8.749, 1.176, 17.13], [10.32, 1.358, 19.23], [6.86, 0.24, 22.868], [8.532, 9.106, 17.053], [10.357, 6.858, 21.399], [3.379, 9.368, 18.946], [5.012, 1.261, 17.25], [8.596, 5.073, 18.68], [5.108, 7.973, 21.109], [1.742, 9.228, 16.996], [1.628, 0.137, 18.773], [8.369, 9.69, 13.571], [5.108, 9.446, 22.498], [8.619, 5.444, 20.913], [3.358, 0.241, 22.869], [8.605, 7.97, 21.111], [3.569, 2.556, 17.424], [3.396, 1.369, 19.273], [1.639, 1.603, 17.381], [6.854, 8.299, 22.926], [5.108, 2.724, 21.106], [6.86, 5.489, 22.868], [5.109, 4.196, 22.496], [10.353, 7.857, 17.522], [10.403, 9.354, 18.824], [10.361, 5.49, 22.873], [3.359, 5.491, 22.871], [3.359, 8.3, 22.924], [8.62, 0.193, 20.913], [1.611, 5.443, 20.914], [10.361, 0.238, 22.871], [10.158, 2.531, 17.278], [8.73, 3.89, 17.08], [8.609, 2.722, 21.111], [3.347, 6.651, 19.267], [5.678, 10.476, 14.67], [1.79, 0.519, 14.421], [1.608, 7.971, 21.112], [8.639, 6.653, 17.327], [1.76, 9.143, 14.976], [3.357, 6.861, 21.398], [6.856, 6.86, 21.399], [1.609, 9.446, 22.498], [3.774, 8.546, 15.273], [6.852, 4.134, 18.952], [1.659, 6.692, 17.254], [5.113, 0.197, 20.913], [10.36, 3.049, 22.92], [8.609, 9.445, 22.498], [6.857, 3.05, 22.922], [1.611, 2.721, 21.109], [1.611, 4.195, 22.498], [8.576, 0.064, 18.762], [3.361, 3.049, 22.922], [6.872, 6.579, 19.258], [3.41, 7.884, 17.643], [6.858, 1.612, 21.397], [10.395, 6.634, 19.229], [6.893, 1.259, 19.288], [8.612, 4.195, 22.498], [5.209, 0.088, 18.82], [6.898, 9.273, 19.004], [5.157, 5.111, 18.688], [10.36, 1.608, 21.396], [5.11, 5.446, 20.912], [3.187, 4.104, 18.764], [10.083, 8.735, 12.28], [1.861, 8.055, 13.22], [4.154, 1.366, 13.497], [6.866, 2.609, 17.249], [8.489, 8.95, 15.214], [4.353, 7.156, 12.471], [3.082, 2.659, 15.39], [4.438, 2.727, 10.305], [4.95, 3.986, 16.995], [10.342, 8.418, 15.279], [0.124, 4.071, 18.654], [9.708, 1.566, 12.952], [6.758, 10.468, 13.137], [4.585, 4.364, 14.721]]}, "structure_after_r2SCAN": {"cell_angstrom": [10.5, 10.5, 28.0], "elements": "O O O O O Si Si O Si Si Si Si O O O O O O Si O O O Si O Si Si O Si Si O O O O O O Si O O O O Si O O O O Si Si Si O O O Si Si Si O O O O O O O Si O O O Si O O Si Si O O Hf O O O Hf Hf O O O O Hf O O Hf O O Hf O Hf O O O Hf O O O O O Hf Hf O O O O O O O Hf O O O O O O O Hf Hf Hf Hf O O O O O Hf O O Hf Hf O O Hf Hf O O Hf Hf O Hf Hf O O Na O Na Na Ga O O Na O O O Na Ga Na", "tags": "00011101110100101100001110110011101000110001010010101100001001111000111112211211212111211122221112222112222221121112112221112222221211211211122111111111111111", "positions_angstrom": [[0.65, 7.372, 8.528], [7.923, 1.244, 8.756], [8.606, 9.774, 5.743], [2.138, 2.867, 13.066], [3.131, -0.045, 10.705], [8.01, 6.773, 9.868], [7.054, 9.508, 6.186], [6.88, 6.978, 11.016], [8.143, 2.814, 9.127], [5.277, 7.106, 11.005], [3.577, 5.791, 7.118], [5.647, 9.234, 15.393], [9.646, 9.429, 8.051], [1.666, 3.479, 5.191], [8.992, 8.049, 10.054], [0.365, 2.667, 7.289], [0.338, 4.483, 11.867], [2.428, 6.764, 10.897], [6.63, 6.561, 6.921], [2.725, 1.775, 6.813], [2.504, 6.864, 6.519], [7.392, 6.573, 8.366], [2.01, 2.285, 14.631], [0.773, 1.07, 11.393], [7.011, 2.977, 11.862], [6.426, 0.661, 8.494], [5.454, 0.532, 9.755], [9.437, 4.274, 11.108], [10.016, 9.482, 6.483], [9.395, 3.806, 5.419], [9.488, 3.083, 9.992], [8.98, 5.556, 10.247], [4.843, 8.443, 10.183], [0.58, 0.2, 6.3], [6.9, 3.169, 10.162], [1.262, 1.297, 7.303], [8.175, 3.65, 7.732], [7.003, 2.709, 5.492], [5.599, 3.269, 12.507], [4.761, 5.766, 10.233], [0.353, 3.848, 6.143], [1.536, 0.612, 8.731], [5.041, 6.431, 7.21], [5.378, 10.098, 12.154], [3.737, 4.37, 6.372], [2.862, 6.954, 12.487], [5.783, 1.675, 5.802], [3.136, 2.977, 5.807], [8.303, 3.954, 12.223], [4.432, 2.27, 5.074], [0.555, 2.673, 15.153], [7.929, 3.869, 6.145], [3.158, 5.552, 10.105], [1.528, 0.221, 10.342], [6.676, 9.743, 7.759], [6.801, 7.912, 6.016], [5.627, 1.62, 7.436], [6.175, 0.134, 5.36], [7.0, 8.274, 15.256], [0.434, 5.36, 6.759], [0.163, 8.031, 6.066], [10.294, 8.546, 9.23], [0.776, 9.233, 10.287], [7.592, 1.506, 12.204], [5.564, 9.335, 17.025], [0.928, 6.899, 6.972], [2.892, 5.455, 8.55], [7.207, 5.324, 6.034], [4.668, 9.97, 10.734], [1.883, 4.211, 12.271], [2.729, 4.159, 10.842], [2.474, 5.489, 13.122], [1.971, 5.506, 18.741], [1.979, 0.35, 20.774], [10.723, 8.456, 22.784], [5.459, 6.844, 17.222], [7.25, 7.928, 17.546], [3.726, 1.767, 21.257], [9.092, 1.306, 16.99], [10.673, 1.516, 19.082], [7.228, 0.397, 22.729], [8.873, 9.249, 16.937], [10.724, 7.015, 21.26], [3.728, 9.522, 18.819], [5.335, 1.399, 17.087], [8.954, 5.227, 18.549], [5.475, 8.13, 20.97], [2.079, 9.37, 16.893], [1.982, 0.286, 18.644], [8.612, 9.811, 13.458], [5.476, 9.603, 22.359], [8.987, 5.602, 20.775], [3.726, 0.398, 22.73], [8.972, 8.128, 20.973], [3.912, 2.71, 17.305], [3.755, 1.53, 19.126], [1.99, 1.735, 17.23], [7.222, 8.456, 22.787], [5.475, 2.881, 20.967], [7.227, 5.646, 22.729], [5.476, 4.353, 22.358], [10.707, 8.005, 17.409], [10.753, 9.506, 18.696], [10.728, 5.647, 22.734], [3.726, 5.648, 22.732], [3.726, 8.458, 22.785], [8.987, 0.35, 20.775], [1.978, 5.6, 20.775], [10.728, 0.396, 22.732], [10.488, 2.667, 17.18], [9.078, 4.035, 16.956], [8.976, 2.879, 20.972], [3.7, 6.8, 19.131], [5.997, 10.599, 14.614], [2.201, 0.655, 14.383], [1.975, 8.128, 20.974], [8.999, 6.799, 17.181], [2.104, 9.286, 14.895], [3.724, 7.018, 21.259], [7.223, 7.017, 21.26], [1.976, 9.603, 22.36], [4.108, 8.649, 15.157], [7.212, 4.285, 18.828], [2.012, 6.843, 17.107], [5.48, 0.354, 20.774], [10.728, 3.206, 22.782], [8.976, 9.602, 22.359], [7.224, 3.207, 22.783], [1.979, 2.878, 20.97], [1.978, 4.352, 22.359], [8.917, 0.211, 18.636], [3.728, 3.206, 22.784], [7.24, 6.721, 19.117], [3.76, 8.024, 17.534], [7.225, 1.769, 21.259], [10.76, 6.795, 19.088], [7.245, 1.412, 19.134], [8.979, 4.352, 22.359], [5.562, 0.249, 18.684], [7.243, 9.416, 18.875], [5.52, 5.255, 18.563], [10.727, 1.765, 21.258], [5.477, 5.603, 20.773], [3.541, 4.26, 18.633], [10.395, 8.868, 12.385], [2.105, 8.177, 13.144], [4.515, 1.538, 13.681], [7.214, 2.752, 17.125], [8.809, 9.105, 15.113], [4.511, 7.096, 12.45], [3.357, 2.895, 15.28], [4.516, 2.734, 10.465], [5.313, 4.125, 16.872], [10.664, 8.62, 15.125], [0.482, 4.229, 18.525], [9.861, 1.641, 13.034], [6.968, 10.515, 13.037], [4.984, 4.529, 14.648]]}, "run_times": ["melt and quench of 2 cells with the learned potential PET-MAD, 64 runs (158 atoms): 2,685 to 6,241 s each on 4 vCPUs (AMD EPYC, Intel Xeon).", "r²SCAN relaxation, 125 runs (158 atoms): 138 to 780 s each on 16 vCPUs (AMD EPYC, Intel Xeon).", "HSE06 single point, 4 runs (158 atoms): 514 to 1,085 s each on 16 vCPUs (AMD EPYC, Intel Xeon)."]}